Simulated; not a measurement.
{"formula": "Ti2GeSi", "space_group": "P2_1/m", "property": "phonon spectrum", "method": {"name": "harmonic phonons by finite displacements in r²SCAN", "program": "The DFT code for the forces and phonopy 4.13 for the interpolation, with our own scripts for the force constants and sums", "known_error": "In our tests on crystals that r²SCAN makes metals without moments, the entropy at 298 K was typically 2% from the measured one and at worst 13% too low (13 crystals), the highest optical frequency at Γ, without any longitudinal shift, typically 4% and at worst 14% (14), and the zone's boundary wasn't tested."}, "notes": ["The force constants are from frozen waves at 10 distinct wavevectors, on a superlattice that is at least 12 Å across.", "The electrons are smeared by 0.15 eV, which weakens any anomaly that comes from the Fermi surface.", "The sums over the modes are given whether or not the crystal survives to each temperature, and leave out anharmonicity, thermal expansion and the electrons' part.", "The k-points can move a metal's low modes far: in our tests a denser mesh raised one by half in one metal, and made a large imaginary one real in another.", "An instability that the Fermi surface causes between the calculated wavevectors could be missed, as could a weak one to a uniform strain.", "The Debye temperature is that of a Debye spectrum with the same mean frequency, and can lie far from the usual one, which rests on the sound waves.", "The dispersion's lines are in the reciprocal axes of the conventional cell, and run from Γ up to the wave that doubles the primitive cell. A point with * is interpolated, which is least sure for the lowest branches, and can make a real mode imaginary.", "Wavevectors q are in the reciprocal axes of the conventional cell."], "caution": "Some of these results are doubtful; see the notes after them.", "values": {"has_imaginary_modes": false, "highest_frequency_cm-1": 460, "optical_frequencies_at_gamma_cm-1": [139, 139, 159, 169, 213, 223, 231, 232, 233, 254, 256, 265, 275, 292, 303, 344, 346, 349, 387, 411, 451], "frequencies_at_zone_boundary_cm-1": {"q = (0, 0, 1/2)": [83, 105, 115, 133, 138, 146, 152, 181, 182, 211, 212, 232, 267, 272, 281, 288, 302, 306, 346, 347, 352, 387, 414, 454], "q = (1/2, 0, 0)": [110, 115, 120, 121, 148, 184, 212, 228, 228, 228, 229, 232, 255, 255, 256, 273, 283, 294, 316, 345, 357, 383, 409, 454], "q = (1/2, 0, 1/2)": [115, 119, 129, 145, 165, 167, 185, 198, 198, 231, 235, 243, 257, 272, 280, 283, 290, 292, 320, 352, 352, 378, 408, 452], "q = (0, 1/2, 0)": [125, 125, 136, 136, 178, 178, 201, 201, 220, 220, 242, 242, 257, 257, 267, 267, 308, 308, 332, 332, 367, 367, 450, 450], "q = (1/2, 1/2, 0)": [127, 127, 152, 152, 190, 190, 208, 208, 234, 234, 249, 249, 252, 252, 269, 269, 291, 291, 324, 324, 366, 366, 450, 450], "q = (0, 1/2, 1/2)": [130, 130, 143, 143, 174, 174, 188, 188, 223, 223, 243, 243, 264, 264, 277, 277, 310, 310, 332, 332, 362, 362, 452, 452], "q = (1/2, 1/2, 1/2)": [140, 140, 158, 158, 194, 194, 195, 195, 226, 226, 241, 241, 266, 266, 274, 274, 298, 298, 322, 322, 361, 361, 450, 450]}, "dispersion_cm-1": {"(ζ, 0, 0)": {"ζ = 0": [0, 0, 0, 139, 139, 159, 169, 213, 223, 231, 232, 233, 254, 256, 265, 275, 292, 303, 344, 346, 349, 387, 411, 451], "ζ = 1/8*": [32, 34, 59, 141, 145, 155, 172, 216, 217, 230, 235, 235, 252, 258, 265, 274, 289, 303, 342, 347, 350, 386, 410, 452], "ζ = 1/4*": [63, 66, 110, 142, 146, 163, 183, 208, 225, 228, 237, 238, 247, 260, 267, 271, 284, 301, 335, 346, 353, 384, 410, 453], "ζ = 3/8*": [91, 94, 132, 133, 142, 184, 195, 212, 228, 229, 235, 241, 246, 257, 265, 273, 280, 297, 323, 345, 356, 383, 409, 454], "ζ = 1/2": [110, 115, 120, 121, 148, 184, 212, 228, 228, 228, 229, 232, 255, 255, 256, 273, 283, 294, 316, 345, 357, 383, 409, 454]}, "(0, ζ, 0)": {"ζ = 0": [0, 0, 0, 139, 139, 159, 169, 213, 223, 231, 232, 233, 254, 256, 265, 275, 292, 303, 344, 346, 349, 387, 411, 451], "ζ = 1/8*": [46, 57, 76, 138, 145, 163, 175, 199, 205, 218, 232, 243, 257, 262, 272, 277, 296, 303, 341, 343, 346, 384, 415, 453], "ζ = 1/4*": [84, 108, 137, 151, 153, 157, 179, 190, 194, 211, 232, 234, 261, 263, 277, 283, 305, 306, 335, 335, 349, 378, 424, 457], "ζ = 3/8*": [111, 134, 136, 141, 174, 175, 185, 192, 212, 223, 231, 238, 254, 265, 267, 280, 308, 310, 331, 333, 358, 373, 438, 457], "ζ = 1/2": [125, 125, 136, 136, 178, 178, 201, 201, 220, 220, 242, 242, 257, 257, 267, 267, 308, 308, 332, 332, 367, 367, 450, 450]}, "(0, 0, ζ)": {"ζ = 0": [0, 0, 0, 139, 139, 159, 169, 213, 223, 231, 232, 233, 254, 256, 265, 275, 292, 303, 344, 346, 349, 387, 411, 451], "ζ = 1/8*": [25, 32, 40, 136, 141, 161, 169, 199, 212, 229, 234, 243, 246, 261, 269, 277, 293, 303, 345, 347, 348, 387, 411, 452], "ζ = 1/4*": [48, 64, 79, 127, 145, 167, 168, 178, 197, 222, 230, 236, 256, 268, 275, 283, 297, 304, 345, 348, 349, 387, 412, 453], "ζ = 3/8*": [70, 94, 112, 117, 149, 152, 162, 177, 185, 215, 218, 233, 264, 271, 279, 287, 301, 305, 346, 347, 351, 387, 413, 454], "ζ = 1/2": [83, 105, 115, 133, 138, 146, 152, 181, 182, 211, 212, 232, 267, 272, 281, 288, 302, 306, 346, 347, 352, 387, 414, 454]}}, "density_of_states": {"bin_width_cm-1": 25, "percent_of_modes": [0, 0, 1, 2, 4, 11, 6, 8, 9, 10, 13, 9, 5, 7, 5, 3, 2, 2, 4]}, "mean_frequency_cm-1": 253, "mean_frequency_by_element_cm-1": {"Ti": 239, "Ge": 193, "Si": 341}, "debye_temperature_of_the_mean_frequency_K": 486, "widest_gap_cm-1": 21, "branch_groups": [{"branches": 22, "range_cm-1": [0, 387], "kinetic_energy_percent": {"Ti": 54, "Ge": 27, "Si": 19}}, {"branches": 2, "range_cm-1": [408, 460], "kinetic_energy_percent": {"Si": 92}}], "zero_point_energy_meV_per_atom": 47.1, "vibrational_free_energy_meV_per_atom": {"50 K": 47, "100 K": 46, "200 K": 35, "298 K": 15, "600 K": -87, "1000 K": -279}, "vibrational_entropy_J_per_K_mol_atoms": {"50 K": 0.9, "100 K": 5.1, "200 K": 15.3, "298 K": 23.5, "600 K": 39.7, "1000 K": 52.2}, "isochoric_heat_capacity_J_per_K_mol_atoms": {"50 K": 2.7, "100 K": 10.2, "200 K": 18.8, "298 K": 21.8, "600 K": 24.1, "1000 K": 24.6}, "isochoric_specific_heat_at_298_K_J_per_g_K": 0.444, "mean_on_site_force_constant_N_per_m": {"Ti": 175, "Ge": 180, "Si": 207}, "rms_displacement_along_one_axis_at_298_K_Å": {"Ti": 0.065, "Ge": 0.066, "Si": 0.065}, "rms_displacement_along_one_axis_at_0_K_Å": {"Ti": 0.041, "Ge": 0.037, "Si": 0.045}, "rms_displacement_by_axis_at_298_K_Å": {"Ti": {"a": 0.064, "b": 0.067, "c": 0.065}, "Ge": {"a": 0.066, "b": 0.062, "c": 0.07}, "Si": {"a": 0.065, "b": 0.061, "c": 0.069}}}, "structure": {"cell": {"a": 5.04, "b": 3.675, "c": 6.623, "beta": 90.23}, "sites": [["Ti", "2e", 0.126, 0.25, 0.1672], ["Ti", "2e", 0.3637, 0.25, 0.6872], ["Ge", "2e", 0.8379, 0.25, 0.5505], ["Si", "2e", 0.6421, 0.25, 0.043]], "relaxed_in": "r²SCAN", "starting_structure": "an ordered model of a disordered alloy, made by putting other elements into a structure from the Materials Project or the Crystallography Open Database and relaxing it with the learned potential PET-OMat"}, "ground_state": {"method": "r²SCAN", "program": "dft", "energy_above_hull_meV_per_atom": 15, "magnetic_order": "none"}, "notes_on_the_results": {"notes": ["The zone's boundary is listed only where a wave doubles the cell. The softest mode there has 68% of its kinetic energy on Ge and 32% on Ti, and moves the atoms mostly along a. Ge moves furthest.", "It's calculated as a metal, without LO–TO splitting, so if the real crystal has a gap, the top of each band of modes may be too low."]}, "run_times": {"this_property": ["r²SCAN single point, 89 runs: from 15 s (8 atoms, 768 k-points) to 4.9 min (32 atoms, 192 k-points) on 16 vCPUs (AMD EPYC), summing to 2.3 h.", "phonopy, phonon spectrum and thermal properties from given force constants (8 atoms): 2 s on 4 vCPUs (AMD EPYC).", "phonopy, phonon density of states from given force constants (8 atoms): 2 s on 4 vCPUs (AMD EPYC).", "phonopy, phonon dispersion from given force constants (8 atoms): 2 s on 4 vCPUs (AMD EPYC).", "Together these used 36 vCPU-hours."]}}